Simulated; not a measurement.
{"formula": "NaCaP3O9", "space_group": "P-1", "property": "band gap under pressure", "method": {"name": "r²SCAN, from cells of slightly less and more volume with the shape and atoms relaxed, at 0 K", "program": "dft", "known_error": "In our tests of r²SCAN on nine mostly stiff crystals without moments, the gap's dE/d ln V was on average 1.0 eV from the measured one and its dE/dP 7 meV per GPa, though a soft crystal's error per GPa can be many times that."}, "notes": ["The remaining notes are on the crystal's structure and ground state.", "The gap in r²SCAN is typically 20 to 30% too narrow, by our tests."], "values": {"gap_slope_with_pressure_meV_per_GPa": 62.3, "gap_slope_with_log_volume_eV": -3.57, "least_direct_gap_slope_with_log_volume_eV": -3.91, "hydrostatic_bulk_modulus_GPa": 57.3}, "structure": {"cell": {"a": 6.734, "b": 6.943, "c": 7.633, "alpha": 83.57, "beta": 81.29, "gamma": 82.87}, "sites": [["Na", "2i", 0.0353, 0.1257, 0.1595], ["Ca", "2i", 0.4869, 0.7741, 0.863], ["P", "2i", 0.1157, 0.6147, 0.2198], ["P", "2i", 0.3106, 0.8351, 0.4477], ["P", "2i", 0.3329, 0.298, 0.7762], ["O", "2i", 0.1222, 0.3646, 0.7111], ["O", "2i", 0.1598, 0.7677, 0.0689], ["O", "2i", 0.1805, 0.4061, 0.1968], ["O", "2i", 0.191, 0.669, 0.3958], ["O", "2i", 0.2622, 0.8432, 0.6436], ["O", "2i", 0.2855, 0.0154, 0.3247], ["O", "2i", 0.328, 0.1167, 0.9043], ["O", "2i", 0.4191, 0.4573, 0.8448], ["O", "2i", 0.4569, 0.2563, 0.5859]], "relaxed_in": "r²SCAN", "starting_structure": "a calculated one from the Materials Project"}, "ground_state": {"method": "r²SCAN", "program": "dft", "energy_above_hull_meV_per_atom": 0, "band_gap_eV": 6.37, "magnetic_order": "none"}, "notes_on_the_results": {"notes": ["With 2% less and more volume (steps of 0.02 in ln V), and the shape and atoms relaxed, the pressure changes by +1.22 and −1.07 GPa, which is a bulk modulus of 57.3 GPa. Each 1% of volume changes a by 0.17%, b by 0.36% and c by 0.43%, and the angles too.", "The r²SCAN gap changes by +72 meV when squeezed and by −71 meV when stretched, so dE/d ln V is −3.57 eV and dE/dP is 62.3 meV per GPa.", "The least direct gap changes by +78 meV when squeezed and by −78 meV when stretched, so its dE/d ln V is −3.91 eV and its dE/dP is 68.2 meV per GPa."]}, "run_times": {"this_property": ["r²SCAN relaxation in a fixed cell, 11 runs (28 atoms, 120 k-points): from 22 s (4 steps) to 74 s (8 steps) on 16 vCPUs (AMD EPYC), summing to 9.5 min.", "r²SCAN single point with band energies, 3 runs (28 atoms, 36 k-points): from 17 s (bands at 74 k-points) to 20 s (bands at 68 k-points) on 16 vCPUs (AMD EPYC), summing to 54 s.", "Together these used 2.8 vCPU-hours."]}}